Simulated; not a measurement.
{"material": "amorphous Al₆₁Y₃₉ oxide", "family": "amorphous high-κ oxides", "design": {"base": "Al", "second": "Y", "second_percent": 39, "third": null, "third_percent": 0, "fourth": null, "fourth_percent": 0, "nitrogen": 0}, "nominal_atomic_percent": {"Al": 24.4, "O": 60.0, "Y": 15.6}, "method": "One cell of this glass, which learned potentials quenched from the melt and DFT then relaxed. One cell's values scatter about the glass's. Springs kept the hot anions from pairing. So fast a quench leaves more disorder than a real glass has, and the composition may really crystallise or unmix. VASP then calculated the cells in r²SCAN+rVV10 at one k-point, without spin. A cell counts as relaxed if no force is over 0.15 eV/Å. A learned potential proposes how the ions follow a strain or a field, and directions in which it slides are pinned. That can leave one cell's modulus a fifth too high. The moduli are Voigt's averages, an upper bound. Neighbours are counted within 1.32 times the cation's usual distance to its three nearest anions, and their means are over the cations. The mean bond length averages each kind of bond's median. The formation energy is from the elements' crystals and molecules, whose runs had their own cutoff and k-meshes, with no correction. The electrons' responses are plain r²SCAN's. The spectrum is of independent electrons on a finer mesh, with the empty bands raised by HSE06's shift. Tauc's line is fitted where α is 30,000 to 200,000 per cm, and no gap is given where it ends well below the cells' lowest transitions. The index is at 633 nm, from ε∞ in a finite field, with that spectrum's dispersion.", "check_against_measurements": {"summary": "Against measurements on dense films and bulk glasses of oxides and oxynitrides, this method's mean error, and its root-mean-square error in a change, were: density 1% low and 5% (45 cases); Young's modulus 18% low and 21% (29 cases); index 1% high and 3% (34 cases); dielectric constant κ 3% low and 37% (76 cases); Tauc gap 13% low and 23% (31 cases, and 1 with no value). Over amorphous materials of all sorts, they were 1% high and 2% for 50 bond lengths, and 1% high and 13% for 53 coordination numbers. No formation energy or thermal conductivity was compared.", "properties": {"density": {"bar": "met", "least_change_taken_as_resolved": "12%"}, "Young's modulus": {"bar": "missed, with an error in a change of 21% (23% among films), against a bar of 11% and 64% for predicting no change", "least_change_taken_as_resolved": "26%"}, "refractive index": {"bar": "missed, with an error in a change of 4.1% among films, against a bar of 3.5% and 19% for predicting no change", "least_change_taken_as_resolved": "7%"}, "dielectric constant κ": {"bar": "missed, with an error in a change of 37% (45% among films), against a bar of 15% and 90% for predicting no change", "least_change_taken_as_resolved": "57%"}, "Tauc gap": {"bar": "missed, with an error in a change of 23%, against a bar of 9% and 39% for predicting no change", "least_change_taken_as_resolved": "26%"}, "mean bond length": {"bar": "missed, with an error in a change of 2.7% among films, against a bar of 2% and 22% for predicting no change", "least_change_taken_as_resolved": "4%"}, "mean coordination number": {"bar": "missed, with an error in a change of 13% (15% among films), against a bar of 10% and 69% for predicting no change", "least_change_taken_as_resolved": "17%"}}}, "atoms_in_the_cell": {"Al": 25, "O": 60, "Y": 15}, "density_g_per_cm3": 4.065, "youngs_modulus_gpa": 115.649, "mean_coordination": 5.1, "mean_bond_length_angstrom": 2.032, "formation_energy_ev_per_atom": -3.475, "static_dielectric_constant": 15.604, "refractive_index": 1.811, "tauc_gap_ev": 5.762, "bulk_modulus_gpa": 95.427, "shear_modulus_gpa": 44.548, "electronic_dielectric_constant": 3.214, "hse06_gap_between_levels_at_gamma_ev": 5.282, "failures": [], "structure_from_the_learned_potential": {"cubic_cell_side_angstrom": 10.662, "positions_angstrom": {"Al": [[2.227, 6.896, 7.158], [0.329, 3.047, 10.423], [2.401, 10.048, 3.212], [8.75, 4.674, 0.523], [7.459, 7.48, 6.692], [4.324, 7.229, 10.501], [3.1, 2.458, 0.754], [5.041, 0.899, 2.523], [7.101, 1.705, 4.536], [5.002, 3.924, 3.184], [6.006, 8.817, 2.201], [3.729, 9.726, 7.729], [0.505, 0.836, 1.467], [5.045, 7.138, 7.576], [8.043, 9.197, 4.206], [6.777, 9.905, 8.787], [7.361, 7.213, 9.538], [1.424, 7.192, 10.013], [9.008, 3.849, 5.557], [5.35, 2.208, 8.867], [5.165, 9.882, 4.848], [1.695, 7.592, 2.308], [4.093, 1.605, 6.065], [10.47, 3.766, 2.728], [2.526, 5.093, 1.505]], "O": [[7.67, 8.301, 2.631], [4.247, 4.503, 4.68], [10.052, 4.522, 10.053], [9.198, 4.867, 2.231], [10.356, 2.506, 1.41], [7.485, 8.845, 10.162], [6.021, 5.179, 2.465], [0.648, 7.869, 7.033], [3.83, 5.569, 0.087], [6.051, 6.481, 6.214], [6.828, 10.458, 4.706], [6.315, 8.58, 7.495], [10.608, 0.656, 6.767], [1.384, 3.872, 7.361], [4.338, 10.506, 6.269], [7.627, 3.309, 0.464], [7.438, 4.299, 4.822], [2.959, 8.034, 9.774], [5.701, 2.156, 5.682], [10.489, 1.95, 9.15], [3.774, 3.681, 1.933], [3.877, 0.98, 1.318], [8.335, 6.846, 8.081], [5.612, 6.82, 9.294], [2.099, 9.237, 1.628], [3.921, 2.169, 7.76], [8.446, 10.115, 8.03], [0.015, 8.216, 9.941], [5.849, 2.318, 3.147], [8.198, 7.694, 5.151], [9.752, 10.554, 1.052], [3.066, 6.436, 2.654], [1.585, 6.096, 8.655], [4.038, 0.051, 3.719], [1.413, 4.373, 2.808], [8.397, 1.445, 3.276], [2.132, 8.52, 4.067], [1.172, 0.655, 3.083], [4.885, 8.317, 1.024], [6.314, 10.542, 1.908], [3.606, 8.105, 7.012], [9.884, 5.514, 5.54], [2.2, 10.323, 8.392], [7.773, 6.103, 0.178], [4.865, 10.013, 9.048], [8.783, 3.867, 7.332], [8.419, 1.994, 5.715], [5.872, 3.888, 8.566], [4.379, 2.776, 10.218], [1.421, 6.443, 0.887], [1.713, 1.266, 0.257], [10.363, 3.233, 4.42], [2.48, 1.997, 5.536], [1.944, 3.757, 0.096], [3.904, 5.729, 7.373], [10.588, 7.566, 2.688], [9.699, 9.59, 4.423], [1.995, 6.229, 5.525], [6.74, 1.133, 9.037], [5.34, 8.411, 3.896]], "Y": [[8.683, 1.684, 7.876], [9.381, 8.435, 1.045], [10.166, 5.396, 7.871], [1.536, 1.701, 7.666], [3.122, 4.366, 8.825], [0.074, 7.568, 4.902], [3.878, 6.814, 4.53], [5.809, 4.524, 0.226], [10.199, 0.975, 4.654], [7.781, 5.96, 3.499], [10.519, 9.514, 8.15], [1.81, 4.073, 5.063], [5.847, 4.294, 6.407], [8.008, 1.286, 1.253], [3.178, 10.11, 10.567]]}}, "structure_relaxed_by_dft": {"cubic_cell_side_angstrom": 10.663, "positions_angstrom": {"Al": [[2.235, 6.879, 7.157], [0.327, 3.053, 10.432], [2.402, 10.052, 3.208], [8.754, 4.687, 0.527], [7.46, 7.491, 6.699], [4.321, 7.224, 10.518], [3.103, 2.46, 0.76], [5.04, 0.898, 2.522], [7.103, 1.704, 4.528], [5.015, 3.928, 3.175], [6.017, 8.819, 2.2], [3.729, 9.719, 7.728], [0.502, 0.84, 1.459], [5.044, 7.122, 7.588], [8.053, 9.209, 4.207], [6.77, 9.912, 8.796], [7.359, 7.226, 9.541], [1.425, 7.2, 10.007], [9.0, 3.85, 5.547], [5.353, 2.196, 8.882], [5.166, 9.873, 4.847], [1.694, 7.592, 2.31], [4.096, 1.591, 6.075], [10.471, 3.773, 2.734], [2.525, 5.095, 1.501]], "O": [[7.682, 8.319, 2.632], [4.259, 4.5, 4.676], [10.059, 4.533, 10.059], [9.2, 4.872, 2.236], [10.363, 2.515, 1.418], [7.487, 8.856, 10.166], [6.027, 5.193, 2.457], [0.655, 7.854, 7.031], [3.826, 5.564, 0.098], [6.063, 6.469, 6.236], [6.828, 10.458, 4.699], [6.305, 8.567, 7.524], [10.592, 0.672, 6.784], [1.382, 3.871, 7.36], [4.339, 10.494, 6.268], [7.632, 3.32, 0.464], [7.429, 4.281, 4.798], [2.969, 8.032, 9.775], [5.703, 2.141, 5.681], [10.476, 1.961, 9.161], [3.77, 3.682, 1.94], [3.868, 0.976, 1.323], [8.345, 6.864, 8.092], [5.611, 6.805, 9.313], [2.091, 9.24, 1.623], [3.929, 2.171, 7.763], [8.423, 10.116, 8.001], [0.024, 8.235, 9.931], [5.854, 2.317, 3.141], [8.185, 7.706, 5.152], [9.747, 10.561, 1.046], [3.064, 6.44, 2.651], [1.589, 6.096, 8.658], [4.042, 0.038, 3.716], [1.414, 4.38, 2.803], [8.406, 1.429, 3.272], [2.134, 8.52, 4.06], [1.171, 0.655, 3.076], [4.89, 8.32, 1.026], [6.314, 10.546, 1.904], [3.607, 8.094, 7.024], [9.845, 5.524, 5.533], [2.197, 10.318, 8.386], [7.787, 6.12, 0.18], [4.864, 10.043, 9.043], [8.774, 3.872, 7.325], [8.418, 2.001, 5.709], [5.881, 3.877, 8.568], [4.382, 2.779, 10.225], [1.42, 6.451, 0.88], [1.709, 1.278, 0.248], [10.367, 3.243, 4.426], [2.48, 1.979, 5.548], [1.945, 3.76, 0.097], [3.897, 5.72, 7.376], [10.586, 7.565, 2.686], [9.712, 9.59, 4.453], [1.995, 6.213, 5.524], [6.75, 1.131, 9.061], [5.345, 8.402, 3.894]], "Y": [[8.679, 1.692, 7.878], [9.387, 8.435, 1.035], [10.165, 5.399, 7.864], [1.526, 1.699, 7.686], [3.117, 4.357, 8.824], [0.07, 7.556, 4.899], [3.882, 6.806, 4.526], [5.818, 4.536, 0.195], [10.206, 0.975, 4.658], [7.781, 5.971, 3.504], [10.501, 9.507, 8.126], [1.837, 4.055, 5.053], [5.861, 4.278, 6.409], [8.0, 1.292, 1.242], [3.177, 10.115, 10.564]]}}, "run_times": ["melt and quench on the learned potential PET-MAD-S 1.6 (with VASP's single points, to correct its pressure), 6 runs (100 atoms): 3,763 to 6,530 s each on 4 vCPUs (AMD EPYC, Intel Xeon).", "r²SCAN+rVV10 relaxation in VASP, 6 runs (100 atoms): 234 to 1,142 s each on 16 vCPUs (AMD EPYC, Intel Xeon).", "r²SCAN response to a field in VASP, 4 runs (100 atoms): 1,456 to 3,495 s each on 16 vCPUs (AMD EPYC).", "r²SCAN+rVV10 force constants in VASP, 4 runs (100 atoms): 357 to 605 s each on 16 vCPUs (AMD EPYC, Intel Xeon).", "r²SCAN+rVV10 elastic constants in VASP, 6 runs (100 atoms): 627 to 1,098 s each on 16 vCPUs (AMD EPYC, Intel Xeon).", "HSE06 levels in VASP, 4 runs (100 atoms): 202 to 287 s each on 16 vCPUs (AMD EPYC).", "r²SCAN optical spectrum in VASP, 4 runs (100 atoms): 446 to 1,291 s each on 16 vCPUs (AMD EPYC)."]}